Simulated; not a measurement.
{"formula": "Cs3(BF4)F2", "space_group": "Cmc2_1", "property": "band gap", "method": {"name": "HSE06, without phonons or spin–orbit coupling, but for the values that name the coupling", "program": "dft"}, "notes": ["Coordinates of k are in the reciprocal axes of the conventional cell."], "caution": "The crystal's structure or ground state is in some doubt; see the notes after the results.", "structure": {"cell": {"a": 11.231, "b": 12.819, "c": 6.869}, "sites": [["Cs", "4a", 0, 0.0983, 0], ["Cs", "8b", 0.1963, 0.3892, 0.0434], ["B", "4a", 0, 0.324, 0.5837], ["F", "4a", 0, 0.3263, 0.3801], ["F", "4a", 0, 0.4266, 0.6576], ["F", "8b", 0.1019, 0.2719, 0.652], ["F", "8b", 0.1666, 0.0157, 0.2702]], "relaxed_in": "r²SCAN", "starting_structure": "a calculated one from the Alexandria database"}, "values": {"band_gap_eV": 6.75, "gap_type": "direct", "valence_top_at": "Γ", "conduction_bottom_at": "Γ", "least_direct_gap_eV": 6.75, "band_gap_with_spin_orbit_eV": 6.74}, "ground_state": {"method": "r²SCAN", "program": "dft", "energy_above_hull_meV_per_atom": 55, "band_gap_eV": 5.62, "magnetic_order": "none"}, "notes_on_the_results": {"notes": ["The valence bands are as high at the zone-boundary point k = (0, 1, 0), to within 0.01 eV.", "The gap with spin–orbit coupling is HSE06's, less the 0.01 eV that the coupling takes from the gap in r²SCAN on this structure.", "The remaining notes are on the crystal's structure and ground state.", "The crystal's relaxation moved far from the starting structure.", "Started from a learned potential's guess instead, DFT relaxes the crystal into another form, with space group Cmc2_1 and 22.15 Å³ per atom, which is 18 meV per atom lower, and which the energy above the hull doesn't count."], "on_the_method": {"known_error": "In our tests on 19 halides to which it gave over 6 eV, HSE06 was 2 eV narrower than the measured gap on average."}}, "run_times": {"this_property": ["HSE06 single point with band energies (20 atoms, 3×3×3 k-mesh, bands at 5 k-points): 61 s on 16 vCPUs (Intel Xeon).", "r²SCAN+SOC single point with band energies (20 atoms, 24 k-points, with a search for the band edges over many further k-points): 2.9 min on 16 vCPUs (Intel Xeon).", "Together these used 63 vCPU-minutes.", "Of these, the runs added for a study of the band edges with spin–orbit coupling (methods run: r²SCAN+SOC) used 47 vCPU-minutes.", "A calculation may also rest on runs that weren't added for it."]}}